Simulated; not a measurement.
{"material": "amorphous Zr₀.₈Si₀.₂O₁.₇₁N₀.₁₉ on GaN", "family": "amorphous insulators on GaN and silicon carbide", "design": {"channel": "GaN", "host": "Zr", "guest": "Si", "share": 0.2, "nitrogen": 0.1}, "what": "one cell of amorphous Zr₀.₈Si₀.₂O₁.₇₁N₀.₁₉", "formula": "Zr28N6O61Si7", "method": "Quenched from the melt with the learned potential PET-MAD, which also gave the vibrations, and relaxed with its cell in r²SCAN (our DFT code). The gap with vibrations is from one snapshot, so its difference from the gap at rest is noisy. A gap is at Γ. It passes over one filled level for every 20 anions, and up to as many empty ones that are spread over fewer than ten atoms. The optical permittivity is from r²SCAN in VASP.", "check_against_measurements": {"summary": "Barriers for holes were compared with 18 photoemission values from three groups, mostly of simple oxides on GaN. A change of insulator within one group's values was 0.63 eV off, against 1.03 eV for predicting no change, but among the metal oxides alone it was hardly better than predicting no change. Barriers for electrons failed the same check (1.6 eV off, no better than no change), and oxynitrides, the interface's own dipole and the other properties are unchecked.", "properties": {"barrier for holes": {"bar": "missed, with an error in a change of 0.63 eV, where 0.5 was allowed and predicting no change gives 1.03", "least_change_taken_as_resolved": "0.65 eV"}}, "failed": {"barrier for electrons": "an error in a change of 1.63 eV, against a bar of 0.50 and 1.60 for predicting no change"}}, "caveats": ["The hybrid's gaps of these glasses can miss those of real films by about 2 eV either way. Silica's is 9.9 eV against a measured 8.9 (Afanas'ev and Stesmans, 2000), and MgO's barriers on GaN are 2.3 eV for holes and 0.1 for electrons, against a measured 1.2 and 2.8 (Supardan and colleagues, 2019)."], "caution": "Some of these results are doubtful; see the notes after them.", "quench_ps": 14.1, "partly_crystallised": false, "density_g_cm3": 4.599, "optical_permittivity_zz": 4.078, "gap_ev": {"r2scan": 3.903, "hse06": 4.949, "dielectric_dependent_pbe0": 5.67, "dielectric_dependent_pbe0_with_vibrations": 5.435}, "cations": {"Si": {"anions_around": 4.0, "median_bond_angstrom": 1.648}, "Zr": {"anions_around": 6.143, "median_bond_angstrom": 2.12}}, "largest_force_left_ev_angstrom": 0.042, "structure_from_learned_potential": {"lattice_angstrom": [[11.181, 0.0, 0.0], [0.0, 11.181, 0.0], [0.0, 0.0, 11.181]], "sites_fractional": [["Si", 0.4311, 0.2905, 0.7634], ["Zr", 0.0644, 0.6809, 0.2721], ["O", 0.7936, 0.4199, 0.5488], ["O", 0.5793, 0.4875, 0.5981], ["Zr", 0.0009, 0.748, 0.5713], ["O", 0.0864, 0.8276, 0.7226], ["O", 0.0034, 0.3412, 0.685], ["Zr", 0.6483, 0.8817, 0.1135], ["O", 0.5064, 0.6185, 0.3067], ["O", 0.6594, 0.8379, 0.9105], ["Si", 0.1876, 0.046, 0.0777], ["N", 0.8911, 0.3409, 0.1623], ["O", 0.6388, 0.88, 0.3083], ["Zr", 0.981, 0.4389, 0.5258], ["Zr", 0.3914, 0.0583, 0.845], ["Zr", 0.6556, 0.6529, 0.9288], ["Zr", 0.4047, 0.6978, 0.1914], ["O", 0.7043, 0.6699, 0.4836], ["O", 0.2338, 0.9793, 0.7907], ["O", 0.4224, 0.8821, 0.7716], ["Zr", 0.6515, 0.0182, 0.4472], ["O", 0.9351, 0.5887, 0.6233], ["O", 0.734, 0.2475, 0.9406], ["O", 0.1679, 0.4414, 0.5635], ["O", 0.3452, 0.4432, 0.3975], ["O", 0.094, 0.9754, 0.9922], ["O", 0.6956, 0.479, 0.0359], ["N", 0.438, 0.2772, 0.9151], ["Si", 0.4024, 0.9747, 0.2357], ["O", 0.9714, 0.5933, 0.1579], ["Zr", 0.7525, 0.0754, 0.8745], ["Zr", 0.4549, 0.5693, 0.7006], ["N", 0.3552, 0.1746, 0.6992], ["Zr", 0.5926, 0.8755, 0.7387], ["Zr", 0.928, 0.9374, 0.2774], ["O", 0.1755, 0.7271, 0.5443], ["O", 0.5506, 0.1255, 0.559], ["O", 0.3563, 0.4055, 0.7101], ["N", 0.9005, 0.9285, 0.8622], ["Zr", 0.0622, 0.0188, 0.7894], ["Zr", 0.9431, 0.1117, 0.5061], ["O", 0.0938, 0.1292, 0.6265], ["O", 0.5721, 0.0476, 0.8351], ["O", 0.9744, 0.2807, 0.4329], ["Zr", 0.299, 0.2872, 0.044], ["O", 0.2704, 0.2326, 0.4577], ["O", 0.237, 0.4453, 0.0054], ["O", 0.5801, 0.8865, 0.5477], ["O", 0.5725, 0.716, 0.0883], ["O", 0.0537, 0.5706, 0.4187], ["Zr", 0.6414, 0.3082, 0.5481], ["O", 0.963, 0.3985, 0.9134], ["Zr", 0.0157, 0.2415, 0.2515], ["Zr", 0.7437, 0.5809, 0.6353], ["O", 0.5028, 0.5345, 0.8822], ["O", 0.8834, 0.1038, 0.202], ["Zr", 0.6168, 0.3853, 0.9009], ["O", 0.8225, 0.7681, 0.6777], ["O", 0.0375, 0.0677, 0.3597], ["Zr", 0.3783, 0.0947, 0.518], ["O", 0.3205, 0.7036, 0.0349], ["O", 0.9497, 0.9589, 0.6274], ["O", 0.9291, 0.1653, 0.8294], ["O", 0.4047, 0.8413, 0.2989], ["O", 0.5752, 0.3007, 0.728], ["O", 0.4851, 0.9641, 0.1169], ["O", 0.2611, 0.9899, 0.1921], ["Si", 0.0022, 0.2942, 0.8244], ["Zr", 0.959, 0.8074, 0.0067], ["Zr", 0.2635, 0.8251, 0.6789], ["O", 0.9761, 0.7943, 0.3951], ["O", 0.0511, 0.8362, 0.176], ["O", 0.136, 0.1782, 0.1165], ["O", 0.7397, 0.9891, 0.7027], ["O", 0.2969, 0.6558, 0.7652], ["N", 0.3716, 0.2777, 0.2211], ["O", 0.8316, 0.6682, 0.9725], ["O", 0.5475, 0.298, 0.399], ["O", 0.2981, 0.0973, 0.9948], ["O", 0.144, 0.2526, 0.8346], ["Zr", 0.2301, 0.6073, 0.9288], ["Si", 0.2839, 0.3272, 0.3391], ["Si", 0.8541, 0.8994, 0.7216], ["Zr", 0.2543, 0.5776, 0.4614], ["O", 0.6102, 0.2172, 0.195], ["O", 0.7229, 0.04, 0.0422], ["O", 0.2435, 0.6475, 0.2868], ["O", 0.7239, 0.5044, 0.8069], ["N", 0.4645, 0.0759, 0.3373], ["O", 0.1544, 0.3555, 0.2834], ["Zr", 0.5598, 0.7391, 0.4241], ["Si", 0.4981, 0.2213, 0.2847], ["O", 0.5982, 0.6898, 0.7355], ["O", 0.83, 0.8558, 0.1404], ["Zr", 0.8806, 0.4881, 0.0454], ["O", 0.4061, 0.6669, 0.5448], ["Zr", 0.1936, 0.2822, 0.6503], ["Zr", 0.7661, 0.2125, 0.1209], ["O", 0.3102, 0.9406, 0.5483], ["O", 0.0765, 0.6865, 0.9481], ["O", 0.7652, 0.1749, 0.5113], ["O", 0.8283, 0.9796, 0.4254]]}, "structure_after_r2scan": {"lattice_angstrom": [[11.357, -0.293, -0.067], [-0.293, 11.164, 0.061], [-0.067, 0.061, 10.861]], "sites_fractional": [["Si", 0.4352, 0.2853, 0.7625], ["Zr", 0.0572, 0.6885, 0.2772], ["O", 0.7924, 0.4221, 0.5453], ["O", 0.5781, 0.4874, 0.5965], ["Zr", 0.0056, 0.7464, 0.5815], ["O", 0.094, 0.813, 0.7407], ["O", 0.0069, 0.3314, 0.6871], ["Zr", 0.642, 0.8856, 0.1056], ["O", 0.4973, 0.617, 0.2968], ["O", 0.6658, 0.8431, 0.9061], ["Si", 0.1861, 0.0422, 0.0811], ["N", 0.9028, 0.341, 0.1518], ["O", 0.6441, 0.8889, 0.2989], ["Zr", 0.9789, 0.4369, 0.5326], ["Zr", 0.3988, 0.0506, 0.8581], ["Zr", 0.6538, 0.6547, 0.9254], ["Zr", 0.3928, 0.69, 0.1783], ["O", 0.6989, 0.6728, 0.4754], ["O", 0.2406, 0.9747, 0.7942], ["O", 0.4245, 0.876, 0.7835], ["Zr", 0.6528, 0.0235, 0.4444], ["O", 0.9362, 0.5853, 0.631], ["O", 0.742, 0.2495, 0.9308], ["O", 0.1689, 0.4425, 0.5688], ["O", 0.3427, 0.45, 0.3976], ["O", 0.0968, 0.9649, 0.991], ["O", 0.7067, 0.4742, 0.0409], ["N", 0.4426, 0.2759, 0.919], ["Si", 0.4064, 0.9744, 0.2219], ["O", 0.9399, 0.5998, 0.1847], ["Zr", 0.7621, 0.0776, 0.8712], ["Zr", 0.4555, 0.5671, 0.6993], ["N", 0.3578, 0.167, 0.7008], ["Zr", 0.5894, 0.8812, 0.735], ["Zr", 0.9085, 0.933, 0.2864], ["O", 0.1771, 0.7318, 0.5416], ["O", 0.5532, 0.1234, 0.559], ["O", 0.3623, 0.3978, 0.7065], ["N", 0.9015, 0.9264, 0.864], ["Zr", 0.07, 0.0104, 0.7939], ["Zr", 0.9399, 0.1105, 0.5126], ["O", 0.0951, 0.1269, 0.6357], ["O", 0.579, 0.0495, 0.8278], ["O", 0.9773, 0.2792, 0.4361], ["Zr", 0.2975, 0.2916, 0.0349], ["O", 0.2728, 0.2329, 0.4585], ["O", 0.2539, 0.4588, 0.0129], ["O", 0.5756, 0.8862, 0.5416], ["O", 0.5622, 0.7185, 0.0781], ["O", 0.0553, 0.5678, 0.4218], ["Zr", 0.6416, 0.3087, 0.5463], ["O", 0.9843, 0.4094, 0.9135], ["Zr", 0.0152, 0.24, 0.2513], ["Zr", 0.7431, 0.5825, 0.6307], ["O", 0.5108, 0.5289, 0.882], ["O", 0.8601, 0.1096, 0.2264], ["Zr", 0.6216, 0.3826, 0.9068], ["O", 0.8246, 0.7612, 0.6772], ["O", 0.0281, 0.0636, 0.3652], ["Zr", 0.382, 0.0958, 0.5152], ["O", 0.3058, 0.7169, 0.0188], ["O", 0.9611, 0.9462, 0.6307], ["O", 0.9465, 0.1631, 0.8474], ["O", 0.4137, 0.838, 0.2812], ["O", 0.5767, 0.2993, 0.7278], ["O", 0.481, 0.9726, 0.0935], ["O", 0.2641, 0.9836, 0.1918], ["Si", 0.0164, 0.2962, 0.8341], ["Zr", 0.9526, 0.8081, 0.0115], ["Zr", 0.2681, 0.8218, 0.6846], ["O", 0.9673, 0.7916, 0.403], ["O", 0.0377, 0.8465, 0.1841], ["O", 0.1286, 0.1662, 0.1214], ["O", 0.7489, 0.9868, 0.6951], ["O", 0.294, 0.6448, 0.7617], ["N", 0.369, 0.2812, 0.2169], ["O", 0.8264, 0.6721, 0.9697], ["O", 0.544, 0.2998, 0.3955], ["O", 0.291, 0.102, 0.9937], ["O", 0.1589, 0.2696, 0.8446], ["Zr", 0.2088, 0.606, 0.9259], ["Si", 0.2858, 0.3297, 0.3367], ["Si", 0.8542, 0.8943, 0.721], ["Zr", 0.2497, 0.5791, 0.4591], ["O", 0.6031, 0.2384, 0.1767], ["O", 0.7251, 0.0464, 0.0419], ["O", 0.2353, 0.6507, 0.2797], ["O", 0.7253, 0.5085, 0.8059], ["N", 0.4686, 0.0777, 0.3256], ["O", 0.1573, 0.3534, 0.2801], ["Zr", 0.5556, 0.7358, 0.4177], ["Si", 0.4967, 0.2266, 0.2734], ["O", 0.5973, 0.6934, 0.733], ["O", 0.8223, 0.8584, 0.1336], ["Zr", 0.8905, 0.501, 0.0402], ["O", 0.4077, 0.6674, 0.5407], ["Zr", 0.2002, 0.2819, 0.6489], ["Zr", 0.7654, 0.2198, 0.1224], ["O", 0.3153, 0.9393, 0.5486], ["O", 0.0546, 0.6615, 0.98], ["O", 0.764, 0.1775, 0.5064], ["O", 0.8232, 0.9734, 0.4437]]}, "notes_on_the_results": {"known_limit": "Against 12 measured cases on GaN and SiC, ten of this method's conduction edges were within about 0.8 eV, as often high as low. MgO's was about 3 eV too low, and that of an oxide of Al and Ti 1.5 eV too high. So a change in the barrier for electrons between insulators was no better than predicting none. "}, "run_times": ["r²SCAN and HSE06 on the channel's crystal in our DFT code (4 atoms): 11 s on 16 vCPUs (Intel Xeon).", "melt, quench and vibrations of the glass with PET-MAD, 6 runs (102 atoms): 1,343 to 1,429 s each on 4 vCPUs (AMD EPYC).", "r²SCAN relaxation of the glass in our DFT code, 6 runs (102 atoms): 193 to 798 s each on 16 vCPUs (AMD EPYC, Intel Xeon).", "levels of the glass in our DFT code, once with HSE06 and twice with dielectric-dependent PBE0, 6 runs (102 atoms): 221 to 523 s each on 16 vCPUs (AMD EPYC, Intel Xeon).", "melt and quench of the insulator on the channel with PET-MAD, 10 runs (287 atoms): 958 to 1,944 s each on 16 vCPUs (AMD EPYC).", "r²SCAN relaxation of the stack in our DFT code, 10 runs (377 atoms): 375 to 683 s each on 16 vCPUs (AMD EPYC)."]}